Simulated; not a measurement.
{"step": "SiH3N(CH3)2* → SiH2N(CH3)2* + H*", "face": "Mo(321)", "about": "Part of a network of reactions for the thermal atomic layer deposition of Mo on itself. The slab was cut from the crystal at rev-vdW-DF2's lattice (a = 3.149 Å), and is 8.2 Å thick, with its lowest 45% of atoms held. It has narrow (110) terraces, between close-packed steps. In rev-vdW-DF2's tests of this slab with Cl, CO and an adatom, a finer k-mesh than the energies' moved an energy of adsorption by up to 0.02 eV (0.9%), a wider cell (where the site was the same) by 0.010 eV (0.5%), and more held layers by 0.007 eV (0.4%), where the percentages are of those energies' mean size.", "method": "Plane-wave PAW DFT in our DFT code. rev-vdW-DF2 made the structures and vibrations, from starts that learned potentials proposed, and r²SCAN+rVV10, optB88-vdW and RPBE are single points on those structures. optB88-vdW is close kin to rev-vdW-DF2, so their agreement shows little, and RPBE has no dispersion, so it binds large fragments too weakly. A star marks what is adsorbed. Each fragment is alone in its cell on a clean face, where a film that grows is crowded and rough. Energies are electronic, with no zero-point energy unless they say so. The slab is Mo66, with its lowest 30 atoms held, in a cell of 1.11 nm² by 25 Å, with a dipole correction. Its k-mesh is 2×2 shifted for structures and 3×3 for energies, which are extrapolated from a Gaussian smearing of 0.2 eV. Each energy had a search for lower electronic states. rev-vdW-DF2's also tested for a magnet, and the other methods have spin only where it found one. Wavenumbers are with the slab held still, so by the reduced mass the stretch of a bond to one of its atoms is too low, by up to about half where that atom is much the lighter. Reactants and products are each at their lowest found, and apart, from runs that aren't among those timed here. For a metal complex that any cycle doses, a whole silane, H2, O2, O3 and N2O, that is only among the forms in which it lands from the gas. Free molecules and solids were relaxed in rev-vdW-DF2 too, in cells and meshes of their own, and each method has one cutoff for them and the slab. Atoms count as bonded within 1.22 times the sum of their covalent radii plus 0.1 Å, and hollows of different stacking aren't told apart.", "search": "The learned potential PET-MAD began 18 scans and 40 guesses with the bonds half made, and refined the lowest, which it also tried at 24 other places. Another learned potential climbed from 32 copies of the lowest tops. DFT tried 2 of the lowest paths, and a lower one may exist. Moves between sites and conformers are taken to be faster than the step. One calculator jumped between all these structures, which is the likely cause of any warning on its trajectory's energy.", "known_errors": ["Against 15 barriers of small molecules on Ru, Rh, Ir and NiAl, derived from measurements (three are those of functionals that match molecular beams, one of them RPBE), the mean absolute error was 0.41 eV (46% of the mean size) in rev-vdW-DF2, 0.50 (55%) in r²SCAN+rVV10, 0.35 (39%) in optB88-vdW and 0.16 (18%) in RPBE. On average rev-vdW-DF2 put the 7 from the gas 0.56 eV (77%) too low, the 5 splittings on the surface 0.29 eV (31%) too low and the 3 recombinations 0.28 eV (22%) too high. In rev-vdW-DF2, 29 differences between them of over 0.2 eV (0.87 on average) were 58% off, and 86% had the right sign. So rev-vdW-DF2 missed our pass mark (0.2 eV and 25%, with differences under 50% off and 85% right in sign). RPBE met it. Trends between faces are barely tested. No measured case had a halogen, a precursor or a large ligand, or was on Mo or a silicide.", "A random 162 steps were searched again on PET-MAD alone, about three times as hard and from another seed. In rev-vdW-DF2 its top was over 0.1 eV lower (about 14% of a typical barrier) in 24, and that much higher in 11. Only 10 of the lower ones were converged saddles that lead to the products, and those were at most 0.5 eV lower.", "As a test of the program alone, VASP made r²SCAN+rVV10 single points on the same structures for 1099 steps of smaller fragments without spin. Its barriers differed from our DFT code's by a mean 0.004 eV (0.6% of their mean size), and by at most 0.03."], "outcome": "The top is a saddle that was converged on DFT's forces, with a negative curvature along its mode. DFT relaxations from its two sides gave the structures before and after it. Those could stop at 0.05 eV/Å, so either may be a shelf and no true minimum.", "top_above_the_reactants_eV": {"rev-vdW-DF2": 0.04, "r²SCAN+rVV10": 0.05, "optB88-vdW": 0.05, "RPBE": 0.03, "range": "0.02 eV, of values near zero (0.01 eV without RPBE)"}, "top_above_the_free_molecule_eV": {"rev-vdW-DF2": -2.94, "r²SCAN+rVV10": -3.29, "optB88-vdW": -2.74, "RPBE": -1.68, "range": "1.61 eV, 60% of their mean size (0.55 eV without RPBE)", "signs": "agree"}, "reaction_energy_eV": {"rev-vdW-DF2": -0.75, "r²SCAN+rVV10": -0.85, "optB88-vdW": -0.75, "RPBE": -0.83, "range": "0.10 eV, 13% of their mean size (0.10 eV without RPBE)", "signs": "agree"}, "rates": {"about": "By transition-state theory, at kT/h over the highest in free energy of the top and the two sides, with no tunnelling, diffusion or count of equivalent paths. Where two fragments meet, a constant is per site, and is to be multiplied by both coverages. The adsorbate's atoms vibrate harmonically on a rigid slab, with imaginary modes and those under 50 cm⁻¹ raised to that, which understates the entropy of what is loosely bound.", "°C": [200, 300, 400], "forward": {"rev-vdW-DF2_zero_point_change_to_the_top_eV": -0.05, "rev-vdW-DF2_prefactor_over_the_top_at_300_°C_per_s": "1.1e+13", "log10_rate_constant_per_s": {"rev-vdW-DF2": [13.0, 13.1, 13.1], "r²SCAN+rVV10": [13.0, 13.1, 13.1], "optB88-vdW": [13.0, 13.1, 13.1], "RPBE": [13.0, 13.1, 13.1], "range": [0.0, 0.0, 0.0], "range_without_RPBE": [0.0, 0.0, 0.0]}}, "backward": {"rev-vdW-DF2_zero_point_change_to_the_top_eV": -0.02, "rev-vdW-DF2_prefactor_over_the_top_at_300_°C_per_s": "5.4e+12", "log10_rate_constant_per_s": {"rev-vdW-DF2": [4.4, 5.9, 7.0], "r²SCAN+rVV10": [3.3, 5.0, 6.2], "optB88-vdW": [4.4, 5.9, 6.9], "RPBE": [3.5, 5.2, 6.3], "range": [1.1, 0.9, 0.8], "range_without_RPBE": [1.1, 0.9, 0.8]}}, "from_the_gas": {"about": "Of an ideal gas that is trapped at every collision, and then either leaves or takes this step, on 15 sites a nm².", "collisions_per_site_and_s_at_10_Pa": [9300.0, 8500.0, 7800.0], "log10_chance_per_collision": {"rev-vdW-DF2": [0.0, 0.0, 0.0], "r²SCAN+rVV10": [0.0, 0.0, 0.0], "optB88-vdW": [0.0, 0.0, 0.0], "RPBE": [0.0, 0.0, 0.0], "range": [0.0, 0.0, 0.0], "range_without_RPBE": [0.0, 0.0, 0.0]}}}, "in_rev-vdW-DF2": {"apart": {"SiH3N(CH3)2*": "N to 1 Mo; Si to 5 Mo; H to 1 Mo (×3)", "SiH2N(CH3)2*": "N to 1 Mo; Si to 5 Mo; H to 1 Mo (×2)", "H*": "H to 2 Mo"}, "along_the_path": {"before": {"eV_against_the_top_on_the_structures_mesh": -0.04, "parting_Si10–H12_Å": 1.75, "bonded": "N to 1 Mo; Si to 5 Mo; H to 1 Mo (×3)"}, "top": {"eV_against_the_top_on_the_structures_mesh": 0.0, "parting_Si10–H12_Å": 2.11, "bonded": "N to 1 Mo; Si to 5 Mo; H to 1 Mo (×3)"}, "after": {"eV_against_the_top_on_the_structures_mesh": -0.82, "parting_Si10–H12_Å": 4.08, "bonded": "N to 1 Mo; Si to 5 Mo; H to 1 Mo (×2); H to 2 Mo"}}, "at_the_top": {"bonds_to_the_slab_Å": {"N5–Mo(s)": [2.37], "Si10–Mo(s)": [2.47, 2.72, 2.75, 2.86, 2.87], "H11–Mo(s)": [2.0], "H12–Mo(s)": [1.81], "H13–Mo(s)": [1.84]}, "own_bonds_Å": {"C1–N5": 1.48, "N5–C6": 1.48, "N5–Si10": 1.86, "Si10–H11": 1.66, "Si10–H13": 1.73}, "bader_charge_e": -0.84, "bader_charges_e": {"C1": 0.3, "N5": -1.36, "C6": 0.28, "Si10": 1.37}, "work_function_eV": {"clean": 4.45, "with_it": 3.93}, "d_band_centre_of_the_bonded_atoms_when_clean_eV": -0.19, "largest_move_of_a_slab_atom_Å": 0.18, "wavenumbers_cm-1": "488i 86 107 139 177 199 209 243 289 337 392 412 541 562 700 751 856 888 1004 1069 1074 1098 1126 1198 1326 1378 1402 1415 1424 1435 1444 1480 1526 2891 2901 2953 2969 3011 3021", "structure_Å": "C1 0.00 0.00 3.07; H2 -0.08 -1.04 3.42; H3 -0.98 0.33 2.71; H4 0.30 0.64 3.92; N5 1.01 0.08 1.99; C6 2.32 -0.33 2.56; H7 2.24 -1.36 2.94; H8 3.10 -0.29 1.79; H9 2.60 0.34 3.40; Si10 1.00 1.50 0.79; H11 0.86 3.10 1.19; H12 -1.02 1.77 1.30; H13 2.69 1.70 1.08; Mo(s) 0.45 -1.24 0.10; Mo(s) 0.33 1.40 -1.59; Mo(s) 1.26 3.84 -0.63; Mo(s) 3.27 1.90 -0.66; Mo(s) -1.61 0.67 -0.01"}}, "doubts": ["Some of these results are doubtful; see the notes after them."], "notes_on_the_results": {"doubts": ["On PET-MAD the molecule broke as it landed in 75 of 112 tries, so it probably also has a faster way to split than this one."]}, "run_times": ["a search for a fragment's poses with the learned potential PET-MAD (79 atoms): 680 s on 16 vCPUs (Intel Xeon).", "a search for a step's saddles with the learned potential PET-MAD (79 atoms): 944 s on 16 vCPUs (AMD EPYC).", "rev-vdW-DF2 search for a saddle and its ends in our DFT code, with the learned potential PET-MAD choosing the steps (79 atoms): 946 s on 16 vCPUs (Intel Xeon).", "rev-vdW-DF2 relaxation of a slab in our DFT code (66 atoms): 29 s on 16 vCPUs (AMD EPYC).", "rev-vdW-DF2 single point on a slab in our DFT code, with a search for lower electronic states, 3 runs (66 to 79 atoms): 16 to 595 s each on 16 vCPUs (AMD EPYC).", "r²SCAN+rVV10 single point on a slab in our DFT code, with a search for lower electronic states, 2 runs (66 to 79 atoms): 117 to 432 s each on 16 vCPUs (AMD EPYC, Intel Xeon).", "optB88-vdW single point on a slab in our DFT code, with a search for lower electronic states, 2 runs (66 to 79 atoms): 36 to 67 s each on 16 vCPUs (AMD EPYC).", "RPBE single point on a slab in our DFT code, with a search for lower electronic states, 2 runs (66 to 79 atoms): 34 to 46 s each on 16 vCPUs (AMD EPYC).", "searches for saddles and their ends with a learned potential, and not DFT (79 atoms): 38 s on one shared H100.", "rev-vdW-DF2 force constants of an adsorbate by finite differences in our DFT code, 3 runs (79 atoms): 381 to 1,596 s each on 16 vCPUs (AMD EPYC, Intel Xeon)."]}